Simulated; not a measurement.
{"formula": "RbTi2(PO4)3", "space_group": "R-3c", "property": "band gap", "method": {"name": "HSE06, without phonons or spin–orbit coupling, but for the values that name the coupling", "program": "dft"}, "notes": ["HSE06's band edges were sought on its k-mesh, at points where the ground state's bands lie at or near their edges, and where its own levels pointed to a narrower gap. So a place that symmetry doesn't fix is usually taken from those bands, and is only rough.", "Coordinates of k are in the reciprocal axes of the conventional cell."], "values": {"band_gap_eV": 4.45, "gap_type": "indirect, but nearly direct", "valence_top_at": "Γ", "conduction_bottom_at": "near k = (0, 0, 0.9)", "least_direct_gap_eV": 4.48, "least_direct_gap_at": "near k = (0, 0, 0.63)", "band_gap_with_spin_orbit_eV": 4.44}, "structure": {"cell": {"a": 8.335, "c": 23.659}, "sites": [["Rb", "6b", 0, 0, 0], ["Ti", "12c", 0, 0, 0.1511], ["P", "18e", 0.2794, 0, 0.25], ["O", "36f", 0.0314, 0.2011, 0.898], ["O", "36f", 0.0657, 0.2121, 0.1995]], "relaxed_in": "r²SCAN", "starting_structure": "a measured one from the Crystallography Open Database"}, "ground_state": {"method": "r²SCAN", "program": "dft", "energy_above_hull_meV_per_atom": 0, "band_gap_eV": 3.18, "magnetic_order": "none"}, "notes_on_the_results": {"notes": ["At their nearest, the two edges' k-points lie 0.24 Å⁻¹ apart.", "The gap with spin–orbit coupling is HSE06's, less the 0.01 eV that the coupling takes from the gap in r²SCAN on this structure."], "on_the_method": {"known_error": "In our tests on 35 oxides of early transition metals to which it gave over 4 eV, HSE06's gap was always wider than the measured one, mostly an edge of absorption, by 1.0 eV on average."}}, "run_times": {"this_property": ["HSE06 single point with band energies (36 atoms, 16 k-points, bands at 5 k-points): 46 s on 16 vCPUs (AMD EPYC).", "r²SCAN+SOC single point with band energies (36 atoms, 25 k-points, with a search for the band edges over many further k-points): 25 s on 16 vCPUs (AMD EPYC).", "Together these used 19 vCPU-minutes.", "Of these, the runs added for a study of the band edges with spin–orbit coupling (methods run: r²SCAN+SOC) used 6.7 vCPU-minutes.", "A calculation may also rest on runs that weren't added for it."]}}